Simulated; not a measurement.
{"material": "amorphous Si₉₁B₉ oxide", "nominal_atomic_percent": {"B": 3.05, "O": 66.16, "Si": 30.8}, "how_its_cells_were_made": "The learned potential PET-MAD-S 1.6 cooled 6 melts of about 100 atoms (starting temperature 4500 K) at 120 K/ps, with its pressure corrected to DFT's, to 45% of their starting temperature, and then to 300 K in a few ps. VASP, in r²SCAN+rVV10 without spin, then relaxed each glass's atoms and volume at 0 K. Springs kept the hot anions from pairing. So fast a quench leaves more disorder than a real glass has, and the composition may really crystallise or unmix.", "cell": "Number 4 of 6. One cell's values scatter about the glass's.", "atoms_in_the_cell": {"B": 2, "O": 65, "Si": 31}, "structure": {"method": "A learned potential's quench, last relaxed in r²SCAN+rVV10 by our DFT code.", "cubic_cell_side_angstrom": 11.486, "positions_angstrom": {"B": [[6.22, 2.46, 3.76], [10.86, 2.03, 1.37]], "O": [[7.38, 9.98, 7.46], [6.8, 2.4, 10.15], [9.99, 0.96, 4.53], [5.82, 5.58, 3.13], [1.28, 8.96, 4.65], [10.04, 1.66, 10.05], [1.0, 1.71, 9.32], [6.61, 1.16, 3.66], [7.05, 0.83, 6.43], [5.55, 8.02, 3.7], [10.44, 7.65, 4.97], [10.22, 6.07, 9.83], [0.07, 3.89, 10.53], [0.39, 9.22, 10.25], [6.5, 0.96, 1.04], [8.04, 6.11, 11.22], [5.86, 10.19, 5.24], [6.34, 4.83, 9.5], [4.94, 6.28, 5.59], [9.68, 8.19, 11.32], [2.68, 10.9, 5.81], [0.18, 2.98, 4.97], [2.73, 6.29, 7.1], [7.36, 7.96, 9.04], [2.85, 10.39, 9.97], [6.01, 2.9, 7.65], [2.02, 8.35, 8.47], [9.44, 5.6, 6.47], [10.56, 10.01, 3.68], [11.44, 7.76, 2.64], [0.38, 1.8, 0.45], [6.13, 4.73, 0.62], [0.94, 10.79, 8.21], [3.67, 9.79, 3.73], [11.24, 1.2, 6.89], [8.46, 11.23, 2.63], [11.13, 5.17, 3.38], [10.37, 5.98, 1.0], [3.55, 8.46, 5.97], [5.82, 3.07, 2.62], [8.37, 3.84, 8.36], [8.45, 10.44, 5.15], [1.48, 5.89, 1.65], [5.59, 6.96, 10.61], [3.82, 4.56, 1.68], [2.37, 1.41, 7.3], [4.3, 11.14, 7.92], [4.55, 1.38, 5.97], [9.17, 8.07, 7.15], [9.42, 2.95, 6.2], [5.22, 9.36, 9.67], [3.35, 6.36, 3.51], [4.99, 7.37, 7.98], [9.44, 9.65, 9.16], [1.26, 5.84, 9.19], [10.23, 10.79, 11.41], [5.98, 10.36, 2.57], [11.12, 2.73, 2.49], [9.59, 1.57, 1.08], [1.94, 4.0, 3.38], [6.25, 3.03, 5.01], [7.95, 0.19, 10.68], [5.18, 0.34, 10.33], [10.92, 4.22, 8.05], [0.13, 7.01, 7.18]], "Si": [[11.45, 6.22, 2.17], [6.55, 0.98, 10.9], [7.16, 10.74, 6.05], [5.76, 7.9, 9.3], [4.37, 10.7, 9.48], [0.97, 0.91, 7.92], [6.53, 5.66, 10.87], [10.17, 7.05, 6.44], [11.37, 5.01, 9.4], [6.89, 3.45, 8.9], [5.4, 4.49, 2.01], [4.07, 7.1, 6.69], [5.29, 9.61, 3.82], [6.9, 0.19, 2.4], [0.02, 2.28, 10.43], [9.5, 4.17, 7.26], [11.31, 8.61, 4.01], [9.37, 11.05, 3.97], [2.74, 9.5, 5.03], [1.56, 9.71, 9.25], [3.51, 0.44, 6.74], [0.35, 3.71, 3.55], [9.56, 6.59, 11.22], [1.52, 6.89, 7.98], [9.41, 0.67, 11.18], [5.99, 2.05, 6.28], [4.9, 6.58, 4.0], [8.35, 8.93, 8.21], [2.64, 5.22, 2.56], [10.58, 1.98, 5.64], [10.3, 9.45, 10.52]]}}, "density": {"method": "The volume that VASP's r²SCAN+rVV10 gave after the learned potential's quench.", "known_error": "It was 4% from the measured density (root mean square) in 45 oxide glasses and dense films.", "g_per_cm3": 2.12}, "thermal_conductivity": {"method": "Calculated by the harmonic theory of Allen and Feldman, in r²SCAN+rVV10 without spin, by our plane-wave PAW DFT code. That relaxed the cell's atoms again at its volume, to 0.003 eV/Å, and found its force constants by perturbation theory, at 500 eV and Γ. They were interpolated to 4×4×4 wavevectors, with the long-ranged forces of the Born charges. A mode's diffusivity sums its couplings to the others by the heat flux, and we gave that sum's delta function a Gaussian's standard deviation of 1.5 meV, which is four spacings of the lower half of the modes. The modes have Bose–Einstein statistics, and the structure is frozen at every temperature. Anharmonicity, the long free paths of sound waves, any electrons' heat and a film's interfaces are left out.", "known_error": "It usually reads low, and it failed its check on films. For about 55 bulk oxide glasses at room temperature, it gave a median 0.8 of the measured value, and 0.65 to 1.1 for eight in ten. About a quarter of those were measured as diffusivities, which we multiplied by our own heat capacities. For 19 oxide and nitride films the median was 0.8 too, but that range was 0.5 to 1.6, and it predicted the changes between one laboratory's films no better than assuming none. In–Zn and In–Ga–Zn oxides read 0.45 to 0.75, and no oxide of Hf or Zr could be checked. Other temperatures are nearly unchecked, and the cold values can be much lower still, as Si₃N₄'s was at 100 K.", "at_300_k_w_per_m_k": 0.971, "along_x_y_and_z_at_300_k_w_per_m_k": [1.03, 1.04, 0.849], "by_temperature_w_per_m_k": {"100 K": 0.494, "150 K": 0.683, "200 K": 0.812, "250 K": 0.904, "300 K": 0.971, "400 K": 1.06, "500 K": 1.12, "600 K": 1.16}}, "dielectric_response": {"method": "Perturbation theory in r²SCAN+rVV10 by our DFT code, on a shifted 2×2×2 mesh, with the ions' part from the harmonic modes at Γ. One soft mode can dominate that part in a cell.", "known_error": "These weren't themselves checked against measurements. In 356 oxide cells both constants were a median 2% above those of a method in VASP, whose static constant erred by about 25% against measured oxides. That one was 1.6 to 1.8 times too high for five of nine films with much La or Zr, and only 0.4 to 0.6 of the four highest measured constants, those of Nb₂O₅, SrTa₂O₆, LaLuO₃ and a bismuth borate.", "electronic_dielectric_constant": 2.08, "static_dielectric_constant": 3.61, "mean_born_charges_e": {"B": 2.15, "O": -1.6, "Si": 3.22}}, "run_times": ["r²SCAN+rVV10 relaxation, perturbation theory with a field and Allen–Feldman sums in our DFT code (98 atoms): 457 s on 16 vCPUs (AMD EPYC)."]}